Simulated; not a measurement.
{"formula": "CrNiRuAl", "space_group": "F-43m", "property": "magnetic moments under pressure", "method": {"name": "r²SCAN, from cells of slightly less and more volume with the shape and atoms relaxed, at 0 K", "program": "dft", "known_error": "In our tests of r²SCAN on three strongly magnetic metals, the net moment's fall with pressure was within 12% of the measured one in two of them, but three times too small in YFe₂, and in 29 crystals whose d ln m/d ln V was 1 or more, another meta-GGA found no magnetic order in half, and typically differed by a factor of two in the rest."}, "notes": ["The remaining notes are on the crystal's structure and ground state.", "r²SCAN puts the magnetic metals Cr, Fe and Co too low in energy beside many of their compounds, so one that has been made can seem unstable, most of all where that element is among its competing phases.", "r²SCAN can give a metal moments that are too large, or that the real one lacks, and can choose the wrong order."], "structure": {"cell": {"a": 5.863}, "sites": [["Cr", "4a", 0, 0, 0], ["Ni", "4c", 0.25, 0.25, 0.25], ["Ru", "4d", 0.75, 0.75, 0.75], ["Al", "4b", 0.5, 0.5, 0.5]], "relaxed_in": "r²SCAN", "starting_structure": "a calculated one from the Open Quantum Materials Database"}, "values": {"log_moment_slope_with_log_volume": 0.71, "hydrostatic_bulk_modulus_GPa": 205}, "ground_state": {"method": "r²SCAN", "program": "dft", "energy_above_hull_meV_per_atom": 51, "magnetic_order": "ferromagnetic"}, "notes_on_the_results": {"notes": ["With 2% less and more volume (steps of 0.02 in ln V), and the shape and atoms relaxed, in the same magnetic order, the pressure changes by +4.30 and −3.91 GPa, which is a bulk modulus of 205 GPa.", "The integral of the spin density's size, which is 0.93 μB per atom, changes by −1.37% when squeezed and by +1.47% when stretched, so d ln m/d ln V is 0.71. The net moment changes by 0.000 and +0.001 μB per formula unit."]}, "run_times": {"this_property": ["r²SCAN relaxation in a fixed cell, 3 runs (4 atoms, 16×16×16 k-mesh, spin-polarised, 1 step): 4 to 9 s each on 16 vCPUs, summing to 22 s."]}}